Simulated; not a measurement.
{"reaction": "[HfF₂(OH)₄]²⁻ + HF ⇌ [HfF₃(OH)₃]²⁻ + H₂O", "what": "Exchange of hydroxide, oxide or water for HF, to give Hf(IV) with 3 × fluoride, at a net charge of −2", "ligand": {"name": "fluoride", "as_a_neutral_molecule": "HF", "SMILES_without_its_movable_protons,_and_with_its_donors_numbered": "[F-:1]"}, "about": "An equilibrium in water at 25 °C and infinite dilution, of the sort that decides what wet etches, cleans and polishes dissolve and keep in solution. A complex here has one central atom, and is given in its lowest form found, with whatever number of bound waters that has. Ions and ligands are crossed to fill series, so many of these species would really precipitate, polymerise or react further, or form too slowly to be seen, and none of that is considered.", "series": ["Exchange of hydroxide, oxide or water for HF, to give M(IV) with 3 × fluoride, at a net charge of −2", "Exchange of hydroxide, oxide or water for L, with a charge of 0, to give Hf(IV) with 3 × L, at a net charge of −2", "Exchange of hydroxide, oxide or water for HF, to give Hf(IV) with n × fluoride, at a net charge of −2", "Exchange of hydroxide, oxide or water for HF, to give Hf(IV) with 3 × fluoride, at a net charge of q"], "method": {"solvent": "There are two models of the water, both inside a continuum. The fuller one gives each solute 12 explicit outer waters, beyond any that are bound to its centre. The other has no outer waters. The continuum has no hydrogen bonds, and hydrates small or highly charged ions too weakly, so without outer waters a reaction that neutralises charge is often too favourable by many powers of ten.", "structures": "The learned potential OrbMol-v2, with a cheap continuum and corrections from DFT, searched the number of bound waters, the donors, the protons' places, the shape and the conformation. The lowest forms were then relaxed in B3LYP-D4 by PySCF, in C-PCM water with SMD's radii, with def2-SVP on H to F, def2-TZVP on heavier atoms (less the main groups' f functions), and diffuse functions on N, chalcogens and halogens. They were ranked by their free energy in ωB97M-V, the main method, less 8 kJ/mol for each bound water, which is our estimate of its gain from outer waters. The lowest was given outer waters, as were any close second and any likely form with one or two more bound waters, which may last only among outer ones. The lowest of those was then taken, by that method and the potential's vibrations, or by DFT's own where those were in doubt. It's used in every method. The model with no outer waters uses the form from which that cluster was begun, which needn't be its own lowest. Except under its clusters, a species is described below as it is with no outer waters.", "outer_waters": "The learned potential searched about 250 arrangements of the outer waters on that form, and B3LYP-D4 relaxed the whole of the likeliest cluster in which the solute keeps its protons and ligands. Its vibrations are from one-sided differences of DFT's forces, less the potential's estimate of their anharmonic error. A solute X has the chemical potential of X(H₂O)₁₂, less that of (H₂O)₁₂ at a twelfth of the liquid's concentration. One minimum so stands for the liquid's many arrangements. Bound waters may come off as it relaxes, which leaves more than 12 outer ones, and those further ones are subtracted at water's own chemical potential. The solute's conformation isn't searched again among the waters, so it may keep an inner hydrogen bond that they would really open. A free ligand, or an ion with only water's ligands, usually has the mean of two or three independent searches. Any CCSD(T) value with outer waters is ωB97M-V's, plus what CCSD(T) changes in the reaction without them, in which each proton is for this counted as H₃O⁺ less H₂O. There is none if a species has another form among the waters.", "free_energies": "All methods share the terms for nuclear motion: a rigid rotor with B3LYP-D4's unscaled harmonic vibrations, from differences of its forces, with Grimme's free-rotor entropy for modes under about 100 cm⁻¹. Small imaginary wavenumbers, which waters' nearly free turns often give, count as real. The terms include the spin's multiplicity and the symmetry number, which for a complex and its clusters is that of its donors on the nearest ideal polyhedron, halved if it's chiral and its ligand isn't. A linear complex has the whole molecule's, if that is larger. Other forms, conformers and orbital degeneracy aren't counted. Solutes are at 1 mol/L, and water is the pure liquid.", "stand_ins": "So it searched again, with a closed-shell element standing in for the centre, for the forms and outer waters of [HfF₂(OH)₄]²⁻, and for the forms and outer waters of [HfF₃(OH)₃]²⁻. DFT relaxed both results with the real element, and the second was taken if it was clearly lower or a new form.", "energies": "Final energies are single points by PySCF, in the def2-TZVPD basis with density fitting, in SMD's continuum of water at 25 °C, with SMD18's radii for Br and I and at least 2 Å for each metal. Elements past Kr have def2's scalar-relativistic core potentials, and there is no other relativity, no spin–orbit coupling and no counterpoise correction. The second continuum is C-PCM, with 1.2 times the van der Waals radii (1.32 Å for H, and at least 2.4 Å for metals) and no surface tensions. The values in a vacuum are on the same structures. There most ions with two or more negative charges don't bind their last electrons, which only the basis holds in. CCSD(T) is a composite estimate of its basis limit in a vacuum, with ωB97M-V's solvation energy added: Hartree–Fock in quadruple zeta, MP2's correlation extrapolated from triple and quadruple zeta (both by PySCF), and Psi4's DLPNO-CCSD(T) less its local MP2 in triple zeta, with its normal cut-offs, but for a tight one on pairs and looser ones on triples. The bases are jun-cc-pV(n+d)Z for H, B to F and Al to Cl, cc-pwCVnZ for the d block, and aug-cc-pwCVnZ less its highest diffuse shell for the heavier p block, with core potentials from Cu on. The d block's outer cores and the heavier p block's d shells are correlated, and other cores are frozen. On 14 small reactions of ours, the local approximation was 0.014 eV (0.6% of their mean size) from canonical CCSD(T) on average, and at most 0.04 eV (3%), and bound every complex a little too weakly.", "water": "With outer waters, a water molecule's chemical potential is the step from (H₂O)₁₂ to (H₂O)₁₃, by the means of about 16 searches of each. Without them, it's that of one molecule in the continuum, at 55.34 mol/L.", "properties": "Charges, spins and Wiberg's bond orders are of ωB97M-V's orbitals in SMD, in intrinsic atomic orbitals that are built on the free atoms' Hartree–Fock orbitals. The frontier levels are that calculation's too, where the lowest empty one is often a diffuse state, and the dipole is about the centre of mass.", "tests": "Of 464 species that were searched again with twice the starts, 13 came out over 14 kJ/mol lower with outer waters, which is 2.5 powers of ten in a constant, and 13 as much higher. The largest fall was 25 kJ/mol. Of 925 searches of outer waters on ions that had several, 1 ended over 25 kJ/mol above their middle one, or the lower of two. Such a stray is left out, but wouldn't be noticed in a complex with a ligand, which nearly always has only one. In 189 reactions with no outer waters, ωB97M-V/def2-QZVPPD was 2.9 kJ/mol from the main method on average (4.2% of their free energies' mean size). In 189 reactions with no outer waters, ωB97M-V by Psi4 was 0.9 kJ/mol from the main method on average (1.3% of their free energies' mean size).", "runs": "The runs below include those on rival forms, whose warnings needn't apply to the forms that are used."}, "results": [{"model": "with 12 outer waters", "equation": "[HfF₂(OH)₄]²⁻ + HF ⇌ [HfF₃(OH)₃]²⁻ + H₂O", "known_error": "We found too few measured constants of this sort to check it. As a rough guide, this is the check of our binding constants. Against 553 binding constants that were measured, or follow from measured constants, ωB97M-V's values with 12 outer waters were 2.5 powers of ten off on average (50% of their mean size), with a mean error of +1.8.", "scatter": "Independent searches of one solute's outer waters scatter by about 6 kJ/mol, which here is a standard deviation of about 1.5 in the value.", "log₁₀ K of exchange": {"ωB97M-V": 8.8, "PBE0-D3(BJ)": 8.3, "r²SCAN-D4": 7.6, "CCSD(T)": 8.7}, "agreement": "The 4 methods agree in sign, and span 1.2, or 14% of ωB97M-V's value. They share the structures and the model of the water, whose errors aren't in that spread."}, {"model": "with no outer waters", "equation": "[HfF₂(OH)₄]²⁻ + HF ⇌ [HfF₃(OH)₃]²⁻ + H₂O", "known_error": "We found too few measured constants of this sort to check it. As a rough guide, this is the check of our binding constants. Against 553 binding constants that were measured, or follow from measured constants, ωB97M-V's values with no outer waters were 9.3 powers of ten off on average (185% of their mean size), with a mean error of +9.3.", "log₁₀ K of exchange": {"ωB97M-V": 12.2, "PBE0-D3(BJ)": 12.2, "r²SCAN-D4": 12.5, "LC-ωPBE-D3(BJ)": 12.7, "CCSD(T)": 12.1}, "agreement": "The 5 methods agree in sign, and span 0.6, or 5% of ωB97M-V's value. They share the structures and the model of the water, whose errors aren't in that spread.", "in_another_continuum": {"ωB97M-V in C-PCM": 12.8}}], "free_energy's_parts_kJ_per_mol": {"ωB97M-V energy in a vacuum": -86.9, "ωB97M-V SMD solvation": 0.2, "B3LYP-D4 nuclear motion, with spin and symmetry": 17.3, "total with no outer waters": -69.4, "ωB97M-V change to the model with outer waters": 19.4, "total with 12 outer waters": -50.0}, "species": [{"species": "[HfF₂(OH)₄]²⁻", "spin": "singlet", "coordination_number": 6, "shape": "octahedral", "opposite_each_other": ["F and OH", "F and OH", "OH and OH"], "bonds_to_the_centre": [{"donor": "F", "B3LYP-D4_lengths_Å": [2.068, 2.07], "ωB97M-V_bond_orders": [0.55, 0.54]}, {"donor": "OH", "B3LYP-D4_lengths_Å": [2.089, 2.095, 2.102, 2.106], "ωB97M-V_bond_orders": [0.66, 0.67, 0.64, 0.64]}], "ωB97M-V_charges_e": {"Hf": 1.69, "F, on average": -0.66, "OH, on average": -0.59}, "most_positive_proton": {"on": "O", "ωB97M-V_charge_e": 0.378, "B3LYP-D4_bond_length_Å": 0.966}, "ωB97M-V_levels_eV": {"highest filled": -9.946, "lowest empty": 0.921}, "ωB97M-V_dipole_D": 4.3, "ωB97M-V_SMD_solvation_energy_kJ_per_mol": -897.0, "CCSD_T1_diagnostic": 0.0157, "B3LYP-D4_zero_point_energy_kJ_per_mol": 131.6, "symmetry_number": 2, "searched": {"relaxations by the learned potential": 528, "constitutions ranked by DFT": 18, "forms that DFT began to relax": 14}, "its_clusters_with_outer_waters": [{"hydrogen_bonds_given_to_the_outer_waters": 4, "hydrogen_bonds_taken_from_them": 10, "ωB97M-V_charge_on_them_e": -0.63, "B3LYP-D4_bonds_to_the_centre_Å": {"F": [2.064, 2.101], "OH": [2.061, 2.091, 2.11, 2.137]}, "ωB97M-V_chemical_potential_less_that_with_no_outer_waters_kJ_per_mol": -34.9}]}, {"species": "HF", "spin": "singlet", "most_positive_proton": {"on": "F", "ωB97M-V_charge_e": 0.511, "B3LYP-D4_bond_length_Å": 0.936}, "ωB97M-V_most_negative_donor's_charge_e": -0.51, "ωB97M-V_levels_eV": {"highest filled": -14.327, "lowest empty": 2.126}, "ωB97M-V_dipole_D": 2.17, "ωB97M-V_SMD_solvation_energy_kJ_per_mol": -17.9, "CCSD_T1_diagnostic": 0.01, "B3LYP-D4_zero_point_energy_kJ_per_mol": 23.4, "symmetry_number": 1, "searched": {"relaxations by the learned potential": 88, "constitutions ranked by DFT": 1, "forms that DFT began to relax": 1}, "its_clusters_with_outer_waters": [{"hydrogen_bonds_given_to_the_outer_waters": 1, "hydrogen_bonds_taken_from_them": 2, "ωB97M-V_charge_on_them_e": 0.17, "ωB97M-V_chemical_potential_less_that_with_no_outer_waters_kJ_per_mol": -12.1}, {"hydrogen_bonds_given_to_the_outer_waters": 1, "hydrogen_bonds_taken_from_them": 1, "ωB97M-V_charge_on_them_e": 0.16, "ωB97M-V_chemical_potential_less_that_with_no_outer_waters_kJ_per_mol": -9.1}, {"hydrogen_bonds_given_to_the_outer_waters": 1, "hydrogen_bonds_taken_from_them": 2, "ωB97M-V_charge_on_them_e": 0.17, "ωB97M-V_chemical_potential_less_that_with_no_outer_waters_kJ_per_mol": -8.6}]}, {"species": "[HfF₃(OH)₃]²⁻", "spin": "singlet", "coordination_number": 6, "shape": "octahedral", "opposite_each_other": ["F and OH", "F and OH", "F and OH"], "bonds_to_the_centre": [{"donor": "F", "B3LYP-D4_lengths_Å": [2.062, 2.062, 2.062], "ωB97M-V_bond_orders": [0.55, 0.55, 0.55]}, {"donor": "OH", "B3LYP-D4_lengths_Å": [2.088, 2.088, 2.088], "ωB97M-V_bond_orders": [0.66, 0.66, 0.66]}], "ωB97M-V_charges_e": {"Hf": 1.73, "F, on average": -0.65, "OH, on average": -0.59}, "most_positive_proton": {"on": "O", "ωB97M-V_charge_e": 0.379, "B3LYP-D4_bond_length_Å": 0.967}, "ωB97M-V_levels_eV": {"highest filled": -10.208, "lowest empty": 0.926}, "ωB97M-V_dipole_D": 5.76, "ωB97M-V_SMD_solvation_energy_kJ_per_mol": -884.0, "CCSD_T1_diagnostic": 0.0156, "B3LYP-D4_zero_point_energy_kJ_per_mol": 106.5, "symmetry_number": 3, "searched": {"relaxations by the learned potential": 704, "constitutions ranked by DFT": 20, "forms that DFT began to relax": 20}, "B3LYP-D4_harmonic_wavenumbers_cm⁻¹": "108 112 113 163 164 166 195 198 206 227 232 248 416 417 417 431 432 486 502 503 547 3838 3838 3839", "B3LYP-D4_atoms_Å": "Hf 0.000 0.000 0.000; F -1.923 0.394 0.633; F 0.634 0.281 1.942; F -0.321 -1.985 0.455; O 0.422 2.025 -0.283; O 1.900 -0.597 -0.626; O -0.816 -0.212 -1.910; H 0.265 2.433 -1.145; H 2.525 0.060 -0.960; H -0.244 -0.457 -2.650", "its_clusters_with_outer_waters": [{"hydrogen_bonds_given_to_the_outer_waters": 3, "hydrogen_bonds_taken_from_them": 10, "ωB97M-V_charge_on_them_e": -0.6, "B3LYP-D4_bonds_to_the_centre_Å": {"F": [2.058, 2.062, 2.08], "OH": [2.088, 2.092, 2.098]}, "ωB97M-V_chemical_potential_less_that_with_no_outer_waters_kJ_per_mol": -34.4}], "the_first_cluster's_B3LYP-D4_atoms_Å": "Hf 0.000 0.000 0.000; F -1.267 1.064 1.261; F 1.435 0.137 1.469; F -0.682 -1.738 0.874; O 0.856 1.723 -0.812; O 1.176 -1.238 -1.219; O -1.553 0.017 -1.401; H 0.361 2.109 -1.563; H 1.890 -0.768 -1.684; H -1.482 -0.660 -2.100; O -2.455 4.271 -1.188; H -3.344 3.846 -1.136; H -2.051 4.130 -0.299; O 2.813 -3.032 -0.044; H 3.231 -3.538 -0.756; H 2.151 -2.443 -0.501; O -4.150 0.378 -0.737; H -3.202 0.246 -1.012; H -4.122 0.274 0.242; O -1.165 2.397 -2.780; H -1.399 1.544 -2.342; H -1.622 3.085 -2.239; O 3.369 0.873 -1.641; H 3.676 0.391 -0.842; H 2.498 1.252 -1.367; O -3.727 0.147 2.030; H -3.549 -0.819 2.095; H -2.842 0.531 1.856; O -2.950 -2.537 2.038; H -2.105 -2.312 1.582; H -3.452 -3.055 1.391; O 1.460 3.818 0.730; H 1.294 3.035 0.129; H 1.780 4.522 0.146; O 3.967 -0.575 0.764; H 3.752 -1.492 0.484; H 3.110 -0.256 1.121; O -4.884 2.948 -1.172; H -5.455 3.191 -0.428; H -4.628 2.000 -1.002; O -1.272 3.799 1.284; H -0.310 3.944 1.128; H -1.344 2.822 1.330; O -0.549 -2.185 -3.100; H -0.248 -1.872 -3.965; H 0.151 -1.883 -2.461"}], "run_times": ["a search by a learned potential (OrbMol-v2, with a cheap continuum), with single points by B3LYP-D4 in C-PCM water in PySCF, 4 runs (2 to 13 atoms): 18 to 111 s each on 8 vCPUs (AMD EPYC).", "relaxation of the likeliest forms by B3LYP-D4 in C-PCM water, in PySCF, 5 runs (11 to 14 atoms): 69 to 277 s each on 8 vCPUs (AMD EPYC, Intel Xeon).", "a search by a learned potential (OrbMol-v2, with a cheap continuum), with single points and forces by B3LYP-D4 in C-PCM water in PySCF, 2 runs (16 to 17 atoms): 124 to 172 s each on 8 vCPUs (AMD EPYC, Intel Xeon).", "a search by a learned potential (OrbMol-v2, with a cheap continuum and a closed-shell stand-in for the centre), with single points and forces by B3LYP-D4 in C-PCM water in PySCF, 4 runs (11 to 17 atoms): 72 to 181 s each on 8 vCPUs (AMD EPYC, Intel Xeon).", "relaxation of the likeliest forms by B3LYP-D4 in C-PCM water, in PySCF, 4 runs (2 to 10 atoms): 16 to 390 s each on 4 vCPUs (AMD EPYC).", "vibrations by B3LYP-D4 in C-PCM water, in PySCF, 4 runs (2 to 11 atoms): 5 to 250 s each on 4 vCPUs (AMD EPYC).", "def2-TZVPD single points in PySCF, in four functionals in SMD water, and in ωB97M-V also in C-PCM and a vacuum, 10 runs (2 to 11 atoms): 9 to 245 s each on 4 vCPUs (AMD EPYC).", "a search for forms with more bound waters by a learned potential (OrbMol-v2, with a cheap continuum), with single points by B3LYP-D4 in C-PCM water in PySCF, 2 runs (16 to 17 atoms): 48 to 56 s each on 8 vCPUs (AMD EPYC, Intel Xeon).", "a search of outer waters by a learned potential (OrbMol-v2, with a cheap continuum), 5 runs (38 to 47 atoms): 374 to 849 s each on 32 vCPUs (AMD EPYC, Intel Xeon).", "relaxation with outer waters by B3LYP-D4 in C-PCM water, in PySCF, 7 runs (38 to 47 atoms): 313 to 894 s each on 16 vCPUs (AMD EPYC, Intel Xeon).", "a search of outer waters by a learned potential (OrbMol-v2, with a cheap continuum), with a closed-shell stand-in for the centre, 2 runs (46 to 47 atoms): 553 to 564 s each on 32 vCPUs (Intel Xeon).", "vibrations with outer waters by B3LYP-D4 in C-PCM water, in PySCF, 7 runs (38 to 47 atoms): 856 to 2,125 s each on 32 vCPUs (AMD EPYC, Intel Xeon).", "def2-TZVPD single points in PySCF, in three functionals in SMD water, 2 runs (46 to 47 atoms): 841 to 945 s each on 16 vCPUs (AMD EPYC).", "def2-TZVPD single points in PySCF, in three functionals in SMD water, 3 runs (38 atoms): 551 to 857 s each on 8 vCPUs (AMD EPYC, Intel Xeon)."]}